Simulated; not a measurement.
{"formula": "MgRh2Zn3", "space_group": "P2_1/m", "property": "plasma frequency and Fermi velocity", "method": {"name": "r²SCAN", "program": "The DFT code and BoltzTraP2 26.3.1", "known_error": "In our tests on 28 metals, its plasma frequencies missed the measured ones by 13% in the median and were mostly too high, most of all in the magnets Fe and FeSn, at 1.7 and 2.6 times the measured."}, "notes": ["BoltzTraP2 interpolated the bands from 893 irreducible k-points. The sums over the Fermi surface are at 300 K, without spin–orbit coupling. The plasma frequency is Drude's, unscreened. All electrons are taken to have one mean free path λ, which isn't calculated. Correlations that make electrons heavier are left out."], "values": {"plasma_frequency_eV": 4.2, "rms_fermi_velocity_1e5_m_per_s": 4.98, "resistivity_times_mean_free_path_1e-16_ohm_m2": 15.0, "lowest_plasma_frequency_eV": 3.25, "highest_plasma_frequency_eV": 5.28, "resistivity_times_mean_free_path_along_best_axis_1e-16_ohm_m2": 10.7, "resistivity_times_mean_free_path_along_worst_axis_1e-16_ohm_m2": 22.0}, "structure": {"cell": {"a": 5.218, "b": 4.066, "c": 7.968, "beta": 93.67}, "sites": [["Mg", "2e", 0.1164, 0.25, 0.2795], ["Rh", "2e", 0.1596, 0.25, 0.6185], ["Rh", "2e", 0.644, 0.25, 0.8838], ["Zn", "2e", 0.1505, 0.25, 0.9399], ["Zn", "2e", 0.6155, 0.25, 0.2158], ["Zn", "2e", 0.6507, 0.25, 0.5488]], "relaxed_in": "r²SCAN", "starting_structure": "a calculated one from the Alexandria database"}, "ground_state": {"method": "r²SCAN", "program": "dft", "energy_above_hull_meV_per_atom": 23, "magnetic_order": "none"}, "notes_on_the_results": {"notes": ["The plasma frequency is 5.28 eV along b, 3.79 along [101] and 3.25 at 24° from [10−1], with a root mean square of 4.20. On their own k-mesh, these sums have 0.38 states per eV and atom at the Fermi level.", "The resistivity times λ is 10.7 × 10⁻¹⁶ Ω m² along b, 16.4 at 7° from [101] and 22.0 at 17° from [10−1], with a harmonic mean of 15.0."]}, "run_times": {"this_property": ["r²SCAN single point with band energies, 5 runs (12 atoms, 280 k-points): from 9 s (bands at 131 k-points) to 30 s (bands at 893 k-points) on 16 vCPUs, summing to 95 s.", "BoltzTraP2, band interpolation and Boltzmann transport, 3 runs (12 atoms, 5 bands): from 4 s (131 irreducible k-points) to 7 s (893 irreducible k-points) on 4 vCPUs (AMD EPYC), summing to 16 s.", "Together these used 26 vCPU-minutes."]}}